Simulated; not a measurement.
{"formula": "Ca2CrZrO6", "space_group": "P2_1/c", "property": "relaxed structure and formation energy", "method": {"name": "r²SCAN+U (U = 1 eV on Cr)", "program": "dft", "known_error": "On oxides and halides with a U in our tests, it missed measured formation enthalpies by 0.03 eV per atom and volumes by 1% on average. Its competing phases and elements may have used any of our builds. Put on one zero, their energies agreed within 0.13 meV per atom in nine of ten, but about one magnetic run in fifty ended in another state."}, "notes": ["A learned potential took the relaxation's first steps, and DFT finished it. No distortion of lower symmetry was looked for, except any that an order of spins or orbitals brings, so the crystal may be unstable against one.", "The hull is built from a list of measured and predicted phases of these elements, in the same method. Most of those were relaxed by a learned potential and then loosely by DFT, which in a few left the potential's cell as it was.", "The energies of the metals with a U, and of O₂, F₂ and Cl₂, each have a shift that is fitted to measured formation enthalpies.", "A label such as O1 counts that element's sites, in the structure's order.", "Our list of phases has no other structure of this formula, so none was compared.", "r²SCAN+U can choose the wrong magnetic order, or give one to a crystal that really has none."], "caution": "Some of these results are doubtful; see the notes after them.", "values": {"formation_energy_eV_per_atom": -3.143, "energy_above_hull_meV_per_atom": 43, "band_gap_eV": 0.78, "gap_is_direct": false, "least_direct_gap_eV": 0.87, "density_g_per_cm3": 4.53, "volume_Å3_per_atom": 11.7, "magnetic_order": "ferromagnetic", "kind_of_order_is_decided_in_this_method": true, "net_moment_μB_per_formula_unit": 2.0, "dimensions_of_bonding": 3, "is_polar": false, "nearest_neighbours_Å": {"Cr–O": 1.9, "Zr–O": 2.06, "Ca–O": 2.35}, "neighbours": {"Ca": "8 O at 2.35 to 2.74 Å [1 more O at 3.16 Å]", "Cr": "6 O (2 at 1.90, 2 at 1.91 and 2 at 1.97 Å) [CrO₆ octahedron]", "Zr": "6 O (2 at 2.06, 2 at 2.08 and 2 at 2.10 Å) [ZrO₆ octahedron]", "O1": "1 Cr at 1.97 Å, 1 Zr at 2.06 Å (Cr–O–Zr 151°) and 3 Ca (1 at 2.36, 1 at 2.57 and 1 at 2.72 Å)", "O2": "1 Cr at 1.91 Å, 1 Zr at 2.10 Å (Cr–O–Zr 153°) and 3 Ca (1 at 2.38, 1 at 2.58 and 1 at 2.74 Å)", "O3": "1 Cr at 1.90 Å, 1 Zr at 2.08 Å (Cr–O–Zr 151°) and 2 Ca at 2.35 and 2.44 Å"}, "shortest_distances_of_other_pairs_Å": {"Ca–Cr": 3.17, "Ca–Zr": 3.18, "Ca–Ca": 3.81, "Cr–Zr": 3.85}, "lowest_mixture_of_other_formulas": [{"formula": "CaZrO3", "space_group": "Pnma", "share_of_atoms": 0.333, "formation_energy_eV_per_atom": -3.683, "structure_is_from": "the Materials Project"}, {"formula": "CaCr2O4", "space_group": "Pnma", "share_of_atoms": 0.233, "formation_energy_eV_per_atom": -2.708, "structure_is_from": "the Materials Project"}, {"formula": "Ca2ZrO4", "space_group": "Pbam", "share_of_atoms": 0.233, "formation_energy_eV_per_atom": -3.579, "structure_is_by_analogy": true}, {"formula": "CaCrO4", "space_group": "I4_1/amd", "share_of_atoms": 0.2, "formation_energy_eV_per_atom": -2.456, "structure_is_from": "the Materials Project"}], "energy_above_that_mixture_meV_per_atom": 43}, "structure": {"cell": {"a": 5.437, "b": 5.587, "c": 9.401, "beta": 124.96}, "sites": [["Ca", "4e", 0.2365, 0.0479, 0.7489], ["Cr", "2a", 0, 0, 0], ["Zr", "2d", 0.5, 0, 0.5], ["O", "4e", 0.1503, 0.2136, 0.451], ["O", "4e", 0.2357, 0.6966, 0.4553], ["O", "4e", 0.3252, 0.0259, 0.2371]], "relaxed_in": "r²SCAN+U (U = 1 eV on Cr)", "before_relaxation": {"source": "a calculated one from the Alexandria database", "space_group": "P2_1/c", "cell": {"a": 5.508, "b": 5.634, "c": 9.559, "beta": 125.04}, "sites": [["Ca", "4e", 0.2366, 0.047, 0.7497], ["Cr", "2a", 0, 0, 0], ["Zr", "2d", 0.5, 0, 0.5], ["O", "4e", 0.1446, 0.2178, 0.4523], ["O", "4e", 0.2367, 0.7008, 0.4503], ["O", "4e", 0.3294, 0.0276, 0.2388]]}}, "notes_on_the_results": {"notes": ["Through its 8 O, Ca shares faces with 1 Cr and 1 Zr, edges with 4 Ca, 2 Cr and 2 Zr, and corners with 6 Ca, 1 Cr and 1 Zr. Through its 6 O, Cr shares faces with 2 Ca, edges with 4 Ca, and corners with 2 Ca and 6 Zr. Through its 6 O, Zr shares faces with 2 Ca, edges with 4 Ca, and corners with 2 Ca and 6 Cr.", "The formation energy is relative to fcc Ca, Cr's fitted energy, ω-Zr (not its usual form) and O₂'s fitted energy.", "Occupations of the d shells' natural orbitals, out of 1 for each spin, with U = 1 eV on Cr: Cr, majority 0.98, 0.97, 0.43, 0.36, 0.35 and minority 0.33, 0.31, 0.20, 0.15, 0.14.", "The electrons with a U may settle in several states, and this is the lowest that a search found in this cell.", "The band gap is indirect, from the zone-boundary point k = (0.5, 0.5, −0.5) to Γ. Both edges of the gap belong to the majority spin. The least direct gap within one spin lies at the zone-boundary point k = (0.5, 0, 0). Here k is in the reciprocal axes of the conventional cell.", "In our tests on oxides of tetravalent or pentavalent Cr, so narrow a gap in r²SCAN with a U was typically a quarter of HSE06's. So it may be several times too narrow, though the only one that we could set against measurement was too wide."]}, "run_times": {"relaxation_and_ground_state": ["The learned potential PET-OMat, first guess at the structure, which DFT may not use (20 atoms): 15 s on 4 vCPUs (AMD EPYC).", "r²SCAN+U single point, 7 runs (20 atoms): from 13 s (24 k-points, spin-polarised, light settings) to 33 s (36 k-points, spin-polarised) on 4 vCPUs (AMD EPYC), summing to 2.9 min.", "r²SCAN+U single point, 21 runs (spin-polarised): from 14 s (20 atoms, 100 k-points, light settings) to 2.2 min (80 atoms, 48 k-points) on 16 vCPUs (AMD EPYC), summing to 14 min.", "r²SCAN+U search for the lowest filling of the orbitals, 2 runs (20 atoms, 12 k-points, spin-polarised, light settings): 16 s to 4.6 min each on 4 vCPUs (AMD EPYC).", "r²SCAN+U relaxation, 2 runs (spin-polarised): 24 s (20 atoms, 90 k-points, 6 steps) and 47 s (40 atoms, 48 k-points, 4 steps) on 16 vCPUs (AMD EPYC).", "r²SCAN+U single point with band energies, 2 runs (20 atoms, 192 k-points, spin-polarised): 35 s (bands at 51 k-points) and 47 s (bands at 165 k-points) on 16 vCPUs (AMD EPYC).", "Together these used 5.0 vCPU-hours."]}}